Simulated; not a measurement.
{"formula": "EuGeS3", "space_group": "P-1", "property": "band gap", "method": {"name": "HSE06, without phonons or spin–orbit coupling", "program": "our DFT code", "known_error": "In our tests on three rock-salt chalcogenides of divalent europium, HSE06's gap was 1 to 1.5 eV narrower than the measured one, and we have no test on its other compounds."}, "notes": ["The least direct gap is taken within one spin.", "With divalent europium this gap depends on the code: VASP's is usually about 0.3 eV narrower than our DFT code's.", "HSE06 with spin–orbit coupling isn't set up here for magnets.", "Coordinates of k are in the reciprocal axes of the conventional cell.", "The remaining notes are on the crystal's structure and ground state.", "r²SCAN can make the volume of a compound of divalent Eu 5% too small.", "r²SCAN puts europium's filled 4f states too high, so the real gap may be much wider than r²SCAN's.", "r²SCAN+rVV10 can choose the wrong magnetic order, or give one to a crystal that really has none."], "caution": "The crystal's structure or ground state is in some doubt; see the notes after the results.", "values": {"band_gap_eV": 1.84, "gap_type": "indirect", "valence_top_at": "Γ", "conduction_bottom_at": "zone-boundary point k = (0.5, 0.5, 0.5)", "least_direct_gap_eV": 1.88, "least_direct_gap_at": "zone-boundary point k = (0.5, 0.5, 0.5)", "band_gap_with_spin_orbit_eV": null}, "structure": {"cell": {"a": 8.329, "b": 8.383, "c": 11.667, "alpha": 69.24, "beta": 80.62, "gamma": 75.88}, "sites": [["Eu", "2i", 0.0727, 0.454, 0.3115], ["Eu", "2i", 0.2537, 0.2396, 0.0007], ["Eu", "2i", 0.3944, 0.7654, 0.3648], ["Ge", "2i", 0.0574, 0.0186, 0.6839], ["Ge", "2i", 0.2707, 0.7801, 0.9699], ["Ge", "2i", 0.411, 0.6602, 0.6954], ["S", "2i", 0.0467, 0.7162, 0.4275], ["S", "2i", 0.108, 0.5941, 0.039], ["S", "2i", 0.141, 0.0438, 0.8523], ["S", "2i", 0.1441, 0.1259, 0.2683], ["S", "2i", 0.2749, 0.451, 0.7356], ["S", "2i", 0.2925, 0.9268, 0.5782], ["S", "2i", 0.3752, 0.3905, 0.4315], ["S", "2i", 0.3814, 0.8452, 0.1003], ["S", "2i", 0.4996, 0.6835, 0.86]], "relaxed_in": "r²SCAN+rVV10", "starting_structure": "a calculated one from the Materials Project"}, "ground_state": {"method": "r²SCAN+rVV10", "program": "our DFT code", "energy_above_hull_meV_per_atom": 6, "band_gap_eV": 0.32, "magnetic_order": "ferromagnetic", "kind_of_order_is_decided_in_this_method": false}, "notes_on_the_results": {"notes": ["Both edges belong to the majority spin.", "The remaining notes are on the crystal's structure and ground state.", "The magnetic order is undecided, since the lowest states are too close to rank with confidence.", "The gap depends on the order: in r²SCAN+rVV10 and on the same k-points, another state, with opposed spins and no net moment, has a gap that is 0.05 eV wider."]}, "run_times": {"this_property": ["Our DFT code, HSE06 single point with band energies (30 atoms, 12 k-points, bands at 8 k-points, spin-polarised): 95 s on 32 vCPUs (AMD EPYC)."]}}